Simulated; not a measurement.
{"formula": "La3Pd3Pt", "space_group": "Imm2", "property": "orbital make-up of the electronic states", "method": {"name": "r²SCAN, with Löwdin's projections of the states", "program": "our DFT code", "known_error": "In our tests on 61 crystals, our DFT code and VASP agreed within 0.05 eV on a centre and 1 point on a share nine times in ten, but another choice of orbitals often changes a share by 10 to 60% of itself, and typically moves a centre by 0.1 eV, or by 0.3 for an early metal's d and 0.7 for a metal's p."}, "notes": ["Our DFT code projects the states on free atoms' orbitals, made orthogonal by Löwdin's method, and our own script averages over energy, so counts and shares are approximate.", "A shell's centre is the mean energy of the middle 80% of its filled states, over all its element's atoms, and its marks are the means around their 10% and 90% points. Its count includes its share of the bonds, so a formally empty shell has one too.", "Energies are from the Fermi level, and states are counted down to −12 eV, or −17 for La 5d. A shell may have gaps between its marks, so its centre is a mean and needn't be a level. Weight in a distant band can pull a mark far out, and the centre too.", "Densities of states are of both spins, and are converged to about 5%, except beside narrow peaks and in dips. Those at the Fermi level are averaged over about 0.1 eV, so beside a steep edge they take in its tail.", "The rest of the states lies in shells that aren't named, such as most elements' outer s, or in no orbital, as between the atoms. Most metals' empty p shells aren't projected on, so their neighbours' counts and shares take in part of that weight.", "The d shell of La is wide enough to take in part of the neighbours' states, so its weight in the filled states and at the Fermi level can be too high.", "The f shell of La is empty in the free atom, so its count is mixed in from other states, and its weight in the filled states and at the Fermi level depends much on the projection.", "These states are calculated without spin–orbit coupling, which would split Pt 5d."], "values": {"filled_shells": {"La 5d": {"electrons_per_atom": 2.0, "centre_eV": -2.41, "lower_mark_eV": -4.4, "upper_mark_eV": -0.3}, "La 4f": {"electrons_per_atom": 0.2, "centre_eV": -2.34, "lower_mark_eV": -4.0, "upper_mark_eV": -0.3}, "Pd 4d": {"electrons_per_atom": 9.3, "centre_eV": -3.2, "lower_mark_eV": -4.2, "upper_mark_eV": -2.0}, "Pt 5d": {"electrons_per_atom": 9.0, "centre_eV": -3.18, "lower_mark_eV": -4.3, "upper_mark_eV": -1.8}}, "states_at_the_fermi_level_per_eV_per_atom": 0.62, "mean_states_per_eV_per_atom_in_ranges_from_the_fermi_level": {"−1.5 to 0 eV": 0.46, "−0.3 to 0 eV": 0.64, "0 to 0.3 eV": 0.63, "0 to 1.5 eV": 0.82}, "shares_at_the_fermi_level_percent": {"La 5d": 56, "Pd 4d": 9, "La 4f": 5, "Pt 5d": 4, "the rest": 26}, "states_at_the_fermi_level_per_eV_per_atom_of_its_element": {"La 5d": 0.82, "La 4f": 0.072, "Pd 4d": 0.13, "Pt 5d": 0.18}}, "structure": {"cell": {"a": 3.976, "b": 4.319, "c": 19.912}, "sites": [["La", "2a", 0, 0, 0], ["La", "2a", 0, 0, 0.3633], ["La", "2b", 0, 0.5, 0.1776], ["Pd", "2a", 0, 0, 0.524], ["Pd", "2a", 0, 0, 0.8387], ["Pd", "2b", 0, 0.5, 0.7499], ["Pt", "2b", 0, 0.5, 0.6159]], "relaxed_in": "r²SCAN", "starting_structure": "a calculated one from the Alexandria database"}, "ground_state": {"method": "r²SCAN", "program": "our DFT code", "energy_above_hull_meV_per_atom": 64, "magnetic_order": "none"}, "notes_on_the_results": {"notes": ["Within 1.5 eV of the Fermi level the density of states, per eV and atom and averaged over about 0.1 eV, is highest (1.51) at the upper end of that range. Within 1.5 eV of the Fermi level it is lowest (0.17) at −1.00 eV."]}, "run_times": {"this_property": ["Our DFT code, r²SCAN single point with density of states (7 atoms, 9×9×9 k-mesh, 17×17×17 k-mesh for the density of states): 83 s on 16 vCPUs (AMD EPYC)."]}}